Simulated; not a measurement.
{"material": "amorphous Sb₄₆Te₅₄", "nominal_atomic_percent": {"Sb": 46.0, "Te": 54.0}, "how_its_cells_were_made": "A learned potential (a NEP) cooled 6 melts of about 100 atoms (starting temperature 1200 K) at 0.7 to 6.3 K/ps, under 0.3 GPa, and another, PET-MAD, annealed them. VASP, in r²SCAN+rVV10 without spin, then relaxed each glass's atoms and volume at 0 K. The melts were cooled under a load, which was chosen to bring six trial glasses near their measured densities. So fast a quench leaves more disorder than a real glass has, and the composition may really crystallise or unmix.", "cell": "Number 5 of 6. One cell's values scatter about the glass's.", "atoms_in_the_cell": {"Sb": 46, "Te": 54}, "structure": {"method": "A learned potential's quench, last relaxed in r²SCAN+rVV10 by our DFT code.", "cubic_cell_side_angstrom": 15.24, "positions_angstrom": {"Sb": [[6.64, 12.66, 4.53], [11.25, 2.77, 9.06], [1.46, 5.38, 12.08], [2.29, 7.56, 0.26], [0.93, 0.04, 0.75], [4.24, 14.53, 10.23], [13.48, 11.02, 10.38], [2.77, 1.84, 4.22], [14.72, 5.64, 8.11], [10.03, 6.63, 10.98], [7.82, 4.81, 7.35], [12.72, 2.96, 0.56], [0.03, 11.53, 4.02], [0.46, 2.82, 8.01], [3.1, 7.36, 10.67], [5.65, 0.21, 1.68], [8.84, 10.95, 5.28], [12.51, 14.27, 3.33], [10.29, 5.66, 13.7], [7.66, 2.32, 4.29], [7.65, 7.22, 1.12], [9.4, 10.65, 12.65], [1.73, 0.76, 11.74], [7.47, 7.78, 11.69], [8.18, 15.22, 7.76], [14.8, 11.19, 14.16], [12.96, 8.67, 4.77], [5.2, 10.13, 2.93], [14.76, 15.19, 9.93], [2.96, 12.87, 6.92], [2.56, 3.38, 0.42], [12.79, 7.02, 1.23], [3.05, 11.67, 0.9], [8.43, 11.92, 1.24], [5.38, 3.27, 7.93], [14.88, 0.12, 4.76], [14.53, 6.2, 4.83], [9.52, 0.4, 15.18], [8.73, 11.97, 10.17], [11.89, 4.69, 4.98], [1.38, 9.06, 4.92], [5.62, 5.91, 10.28], [12.02, 14.06, 8.02], [0.75, 9.54, 7.69], [5.2, 10.36, 9.51], [6.39, 2.28, 13.32]], "Te": [[3.94, 1.13, 14.49], [10.55, 7.26, 4.6], [6.55, 1.48, 9.82], [3.95, 5.32, 14.23], [2.57, 3.25, 10.55], [11.13, 2.09, 13.63], [9.5, 2.23, 6.46], [3.8, 10.14, 5.81], [2.84, 0.46, 8.07], [13.42, 1.94, 6.37], [11.05, 4.87, 1.91], [11.96, 9.47, 12.2], [13.65, 2.46, 10.68], [11.21, 1.47, 2.67], [10.23, 13.85, 5.85], [3.89, 7.48, 2.57], [8.25, 14.35, 2.81], [0.14, 2.12, 2.78], [1.73, 13.04, 13.97], [2.11, 3.97, 5.9], [13.33, 8.56, 7.61], [10.49, 10.96, 2.99], [3.63, 9.4, 13.7], [10.11, 8.15, 15.11], [0.48, 9.88, 1.27], [14.23, 6.3, 10.75], [6.39, 9.52, 0.13], [15.15, 12.56, 6.73], [13.7, 13.93, 0.79], [11.77, 5.32, 7.84], [13.37, 5.72, 14.09], [7.23, 8.68, 4.23], [9.09, 3.96, 10.54], [5.91, 7.0, 7.74], [10.13, 15.09, 9.9], [11.3, 11.36, 8.58], [8.01, 9.35, 9.16], [2.56, 12.16, 9.65], [2.22, 13.25, 3.24], [0.04, 5.79, 2.17], [4.27, 3.65, 2.67], [10.45, 12.62, 14.48], [7.33, 5.62, 13.97], [5.55, 1.24, 5.89], [5.98, 12.33, 7.53], [0.01, 1.75, 13.84], [13.41, 13.49, 11.82], [6.05, 11.99, 11.63], [2.21, 6.94, 7.99], [7.77, 15.11, 12.93], [5.54, 13.19, 15.23], [7.44, 2.4, 0.73], [7.29, 5.08, 4.54], [1.02, 9.46, 12.41]]}}, "density": {"method": "The volume that VASP's r²SCAN+rVV10 gave after the learned potential's quench.", "known_error": "It was about 4% under the measured density in 32 chalcogenide glasses and films.", "g_per_cm3": 5.86}, "thermal_conductivity": {"method": "Calculated by the harmonic theory of Allen and Feldman, in r²SCAN+rVV10 without spin, by our plane-wave PAW DFT code. That relaxed the cell's atoms again at its volume, to 0.003 eV/Å, and found its force constants by perturbation theory, at 300 eV and Γ. They were interpolated to 4×4×4 wavevectors. The long-ranged forces of the Born charges are left out in this cell, where the filled and empty levels at that k-point, which may be a defect's, lie within 0.5 eV, and the levels there are smeared by 0.05 eV. A mode's diffusivity sums its couplings to the others by the heat flux, and we gave that sum's delta function a Gaussian's standard deviation of 0.26 meV, which is four spacings of the lower half of the modes. The modes have Bose–Einstein statistics, and the structure is frozen at every temperature. Anharmonicity, the long free paths of sound waves, any electrons' heat and a film's interfaces are left out.", "known_error": "It usually reads low, and it failed its check on changes. For about 35 chalcogenide glasses and films at room temperature, it gave a median of about 0.75 of the measured value, and 0.6 to 1.15 for eight in ten. Most bulk selenides read about 0.7, as did Ge₂Sb₂Te₅, the best-measured film, while one laboratory's films and two Te-rich glasses mostly read high. It followed the changes among bulk Ge–Ga–Se glasses, but among like tellurides it did worse than assuming none. Other temperatures are unchecked, and many such glasses soften or crystallise below 600 K.", "at_300_k_w_per_m_k": 0.138, "along_x_y_and_z_at_300_k_w_per_m_k": [0.128, 0.141, 0.143], "by_temperature_w_per_m_k": {"100 K": 0.129, "150 K": 0.134, "200 K": 0.136, "250 K": 0.137, "300 K": 0.138, "400 K": 0.138, "500 K": 0.138, "600 K": 0.138}}, "notes_on_the_results": {"remarks": ["4 of the 6 melts showed Bragg peaks at first, and ended amorphous only when cooled again, faster."]}, "run_times": ["r²SCAN+rVV10 relaxation, perturbation theory and Allen–Feldman sums in our DFT code (100 atoms): 2,922 s on 16 vCPUs (AMD EPYC)."]}